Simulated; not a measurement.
{"step": "MoF5* → MoF4* + F*", "covered_by": "Si*, 24 in the cell, or 17.7 a nm²", "face": "Mo₃Si(110)", "about": "Part of a network of reactions for the thermal atomic layer deposition of Mo3Si on itself. The slab was cut from the crystal at rev-vdW-DF2's lattice (a = 4.891 Å), and is 6.7 Å thick, with its lowest 44% of atoms held and Si outermost. In rev-vdW-DF2 it had the lowest surface energy of 15 endings of 5 low-index faces that aren't polar, each in its smallest cell, at chemical potentials midway between those of the film's equilibria with its two neighbouring solids. In rev-vdW-DF2's tests of this slab with Cl, CO and an adatom, a finer k-mesh than the energies' moved an energy of adsorption by up to 0.008 eV (0.5%), a wider cell (where the site was the same) by 0.005 eV (0.3%), and more held layers by 0.05 eV (3.1%), where the percentages are of those energies' mean size.", "method": "Plane-wave PAW DFT in our DFT code. rev-vdW-DF2 made the structures and vibrations, from starts that learned potentials proposed, and r²SCAN+rVV10, optB88-vdW and RPBE are single points on those structures. optB88-vdW is close kin to rev-vdW-DF2, so their agreement shows little. RPBE has no dispersion, so it binds large fragments too weakly, to the slab and to each other. A star marks what is adsorbed. Energies are electronic, with no zero-point energy unless they say so. PET-MAD ran with D3 dispersion. The slab is Mo48Si24, with its lowest 32 atoms held, in a cell of 1.35 nm² by 25 Å, with a dipole correction. Its k-mesh is 2×2 shifted for structures and 3×3 shifted for energies, which are extrapolated from a Gaussian smearing of 0.2 eV. Each energy had a search for lower electronic states. rev-vdW-DF2's also tested for a magnet, and the other methods have spin only where it found one. In a bond or a structure the slab's atoms are marked (s) and the layer's (l), and z is from the slab's highest atom under the layer alone. Atoms count as bonded within 1.22 times the sum of their covalent radii plus 0.1 Å, and hollows of different stacking aren't told apart. Wavenumbers are with the slab held still, so by the reduced mass the stretch of a bond to one of its atoms is too low, by up to about half where that atom is much the lighter. The layer is held still too, so the stretch of a heavy atom's bond to one of its light atoms can be several times too low. The layer serves as the surface. Its atoms stay near their places in the lowest arrangement found in which all touch the slab, and none of the slab's moves by over about 1.8 Å. Each energy is taken against that layer alone. Whatever the equation names is added to the whole layer. Whether such a layer would form, or last at a process's temperature, isn't tested here. Each reactant and product is at its lowest found, in a cell of its own with the whole layer.", "the_layer_alone_in_rev-vdW-DF2": {"copies_by_their_bonds": {"Si to 1 Si": 7, "Si to 3 Mo and 2 Si": 5, "Si to 2 Mo and 2 Si": 4, "Si to 1 Mo": 3, "Si to 2 Mo and 1 Si": 2, "Si to 3 Mo and 1 Si": 2, "Si to 3 Mo and 3 Si": 1}, "contacts_of_bonding_length_between_copies": {"Si–Si": 40}}, "search": "The learned potential PET-MAD began 18 scans and 40 guesses with the bonds half made, and refined the lowest. DFT tried 3 of its lowest paths, and a lower one may exist. Moves between sites are taken to be faster than the step.", "known_errors": ["Against 15 barriers of small molecules on Ru, Rh, Ir and NiAl, derived from measurements (three are those of functionals that match molecular beams, one of them RPBE), the mean absolute error was 0.41 eV (46% of the mean size) in rev-vdW-DF2, 0.50 (55%) in r²SCAN+rVV10, 0.35 (39%) in optB88-vdW and 0.16 (18%) in RPBE. On average rev-vdW-DF2 put the 7 from the gas 0.56 eV (77%) too low, the 5 splittings on the surface 0.29 eV (31%) too low and the 3 recombinations 0.28 eV (22%) too high. In rev-vdW-DF2, 29 differences between them of over 0.2 eV (0.87 on average) were 58% off, and 86% had the right sign. So rev-vdW-DF2 missed our pass mark (0.2 eV and 25%, with differences under 50% off and 85% right in sign). RPBE met it. Trends between faces are barely tested. No measured case had a halogen, a precursor or a large ligand, or was on Mo or a silicide.", "In all 26 whole reactions that were checked against tabulated enthalpies (of metal halides, carbonyls and RuO₄), all four methods put the way from the gaseous precursor to the film too far uphill, by a mean 1.6 to 1.9 eV a molecule (47% to 57% of the mean size). Their spread doesn't show this error, and how it's shared among the steps is unknown.", "That check is of clean faces. Among spectators only two values were checked, water's binding among O on Ru and CO's barrier to burning among O on Rh (with 0.44 of a layer, against the measured 0.5), and the mean absolute error was 0.18 eV (20% of the mean size) in rev-vdW-DF2, 0.33 (37%) in r²SCAN+rVV10, 0.18 (21%) in optB88-vdW and 0.27 (30%) in RPBE. These are too few for a pass.", "A lower arrangement may exist. A fragment that is no step's reactant has seldom had such a start.", "Of 161 random states and tops on covered faces, a search twice as long from another seed found one lower by over 0.1 eV for 29 (18%), by 1.12 eV at most, and only a higher one for 25. It found one for 1 of the 2 that had none.", "In 14 random cases with no spin in the narrower cells, VASP's r²SCAN+rVV10 gave the saddles' heights over their two ends within 0.008 eV of this program's on average (1.0% of their mean size), and 0.04 eV at worst."], "outcome": "The top is a saddle that was converged on DFT's forces, with a negative curvature along its mode. DFT relaxations from its two sides gave the structures before and after it. Those could stop at 0.05 eV/Å, so either may be a shelf and no true minimum.", "top_above_the_reactants_eV": {"covered": {"r²SCAN+rVV10": 0.48, "optB88-vdW": 0.36, "RPBE": 0.25}, "clean": {"rev-vdW-DF2": 0.21, "r²SCAN+rVV10": 0.23, "optB88-vdW": 0.21, "RPBE": 0.12}}, "top_above_the_free_molecule_eV": {"covered": {"r²SCAN+rVV10": -1.96, "optB88-vdW": -1.76, "RPBE": -0.43, "signs": "agree"}, "clean": {"rev-vdW-DF2": -2.69, "r²SCAN+rVV10": -2.9, "optB88-vdW": -2.7, "RPBE": -1.36}}, "top_above_the_products_eV": {"covered": {"r²SCAN+rVV10": 0.87, "optB88-vdW": 0.88, "RPBE": 1.15}, "clean": {"rev-vdW-DF2": 0.93, "r²SCAN+rVV10": 0.83, "optB88-vdW": 0.94, "RPBE": 1.09}}, "reaction_energy_eV": {"covered": {"rev-vdW-DF2": -0.53, "r²SCAN+rVV10": -0.39, "optB88-vdW": -0.51, "RPBE": -0.9, "range": "0.51 eV, 88% of their mean size (0.14 eV without RPBE)", "signs": "agree"}, "clean": {"rev-vdW-DF2": -0.73, "r²SCAN+rVV10": -0.6, "optB88-vdW": -0.73, "RPBE": -0.98}}, "rise_of_the_top_from_the_clean_face_eV": {"r²SCAN+rVV10": 0.93, "optB88-vdW": 0.94, "RPBE": 0.94, "signs": "agree"}, "rates": {"about": "By transition-state theory, at kT/h over the highest in free energy of the top and the two sides, with no tunnelling, diffusion or count of equivalent paths. Where two fragments meet, a constant is per site, and is to be multiplied by both coverages. The adsorbate's atoms vibrate harmonically on a rigid slab, with imaginary modes and those under 50 cm⁻¹ raised to that, which understates the entropy of what is loosely bound. They leave out the layer's own vibrations and the entropy of its arrangements.", "°C": [200, 300, 400], "forward": {"rev-vdW-DF2_zero_point_change_to_the_top_eV": -0.01, "rev-vdW-DF2_prefactor_over_the_top_at_300_°C_per_s": "5.2e+12", "log10_rate_constant_per_s": {"rev-vdW-DF2": [8.7, 9.5, 10.0], "r²SCAN+rVV10": [7.7, 8.6, 9.2], "optB88-vdW": [9.0, 9.6, 10.1], "RPBE": [10.2, 10.6, 11.0], "range": [2.5, 2.0, 1.8], "range_without_RPBE": [1.3, 1.0, 0.9]}}, "backward": {"rev-vdW-DF2_zero_point_change_to_the_top_eV": -0.01, "rev-vdW-DF2_prefactor_over_the_top_at_300_°C_per_s": "4.1e+11", "log10_rate_constant_per_s": {"rev-vdW-DF2": [1.9, 3.6, 4.8], "r²SCAN+rVV10": [2.4, 4.0, 5.1], "optB88-vdW": [2.4, 4.0, 5.1], "RPBE": [-0.5, 1.6, 3.1], "range": [2.9, 2.4, 2.0], "range_without_RPBE": [0.5, 0.4, 0.3]}}, "from_the_gas": {"about": "Of an ideal gas that is trapped at every collision, and then either leaves or takes this step, on 15 sites a nm².", "collisions_per_site_and_s_at_10_Pa": [5800.0, 5300.0, 4900.0], "log10_chance_per_collision": {"rev-vdW-DF2": [0.0, 0.0, 0.0], "r²SCAN+rVV10": [0.0, 0.0, 0.0], "optB88-vdW": [0.0, 0.0, 0.0], "RPBE": [-2.3, -2.9, -3.3], "range": [2.3, 2.9, 3.3], "range_without_RPBE": [0.0, 0.0, 0.0]}}}, "in_rev-vdW-DF2": {"apart": {"MoF5*": "Mo to 4 Si; F to 1 Si (×4)", "MoF4*": "Mo to 2 Si; F to 1 Si", "F*": "F to 1 Si"}, "along_the_path": {"before": {"eV_against_the_top_on_the_structures_mesh": -0.09, "parting_Mo1–F4_Å": 2.25, "bonded": "Mo to 3 Si; F to 1 Si (×4)"}, "top": {"eV_against_the_top_on_the_structures_mesh": 0.0, "parting_Mo1–F4_Å": 2.72, "bonded": "Mo to 3 Si; F to 1 Si (×4)"}, "after": {"eV_against_the_top_on_the_structures_mesh": -1.0, "parting_Mo1–F4_Å": 3.3, "bonded": "Mo to 5 Si; F to 1 Si (×4)"}}, "at_the_top": {"bonds_to_the_slab_Å": {"Mo1–Si(l)": [2.46, 2.5, 2.66], "F2–Si(l)": [1.72], "F4–Si(l)": [1.68], "F5–Si(l)": [1.75], "F6–Si(l)": [1.86]}, "own_bonds_Å": {"Mo1–F2": 2.24, "Mo1–F3": 1.89, "Mo1–F5": 2.26, "Mo1–F6": 2.12}, "bader_charge_e": -2.57, "bader_charges_e": {"Mo1": 1.31, "F2": -0.84, "F3": -0.59, "F4": -0.84, "F5": -0.81, "F6": -0.8}, "work_function_eV": {"the_layer_alone": 4.65, "with_it": 5.21}, "wavenumbers_cm-1": "82i 97 105 127 137 148 163 171 193 215 243 281 309 351 459 466 542 622", "structure_Å": "Mo1 0.00 0.00 3.66; F2 -1.76 1.38 3.81; F3 -0.15 -0.11 5.54; F4 1.68 2.00 4.43; F5 1.67 -1.51 3.86; F6 -1.74 -1.20 3.48; Si(l) 0.99 -1.83 2.28; Si(l) 1.38 1.83 2.79; Si(l) -0.17 0.26 1.02; Si(l) -2.75 1.28 2.41; Si(l) -2.52 -1.05 1.80"}}, "doubts": ["Some of these results are doubtful; see the notes after them."], "notes_on_the_results": {"doubts": ["MoF5* moves an atom of the slab or the layer by 0.88 Å, so it doesn't simply lie on the face as that was cut.", "In rev-vdW-DF2 1 of 4 starts of MoF5* on the clean face didn't stay as they were. The lowest of those became MoF4* + F*, 0.06 eV above the given state, which may be short-lived.", "MoF4* moves an atom of the slab or the layer by 1.22 Å, so it doesn't simply lie on the face as that was cut.", "MoF4* on the clean face is 0.25 eV higher in rev-vdW-DF2 in the lowest pose found with no bond past the usual limit.", "The top moves distant atoms of the slab or the layer by up to 0.94 Å, so its energy may include a change of the face itself."]}, "run_times": ["a search for a fragment's layers with the learned potential PET-MAD (104 atoms): 2,033 s on 16 vCPUs (AMD EPYC).", "anneals by molecular dynamics, and relaxations with a learned potential, and not DFT (96 atoms): 96 s on one shared H100.", "relaxations with a learned potential, and not DFT (96 atoms): 3 s on one shared H100.", "rev-vdW-DF2 relaxation of a slab in our DFT code, 5 runs (96 atoms): 106 to 278 s each on 16 vCPUs (AMD EPYC, Intel Xeon).", "rev-vdW-DF2 single point on a slab in our DFT code, with a search for lower electronic states, 4 runs (96 to 102 atoms): 51 to 782 s each on 16 vCPUs (AMD EPYC, Intel Xeon).", "a search for a fragment's poses with the learned potential PET-MAD (102 atoms): 1,336 s on 16 vCPUs (AMD EPYC).", "a search for a step's saddles with the learned potential PET-MAD (102 atoms): 1,927 s on 16 vCPUs (Intel Xeon).", "rev-vdW-DF2 search for a saddle and its ends in our DFT code, with the learned potential PET-MAD choosing the steps (102 atoms): 4,011 s on 16 vCPUs (AMD EPYC).", "r²SCAN+rVV10 single point on a slab in our DFT code, with a search for lower electronic states, 2 runs (96 to 102 atoms): 263 to 280 s each on 16 vCPUs (AMD EPYC, Intel Xeon).", "optB88-vdW single point on a slab in our DFT code, with a search for lower electronic states, 2 runs (96 to 102 atoms): 60 to 88 s each on 16 vCPUs (AMD EPYC).", "RPBE single point on a slab in our DFT code, with a search for lower electronic states, 2 runs (96 to 102 atoms): 41 to 63 s each on 16 vCPUs (AMD EPYC, Intel Xeon).", "rev-vdW-DF2 force constants of an adsorbate by finite differences in our DFT code (102 atoms): 779 s on 16 vCPUs (Intel Xeon)."]}